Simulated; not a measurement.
{"formula": "AuSn5", "space_group": "Cmmm", "property": "relaxed structure and formation energy", "method": {"name": "r²SCAN", "program": "dft", "known_error": "On alloys and other crystals with few anions or none in our tests, it missed measured formation enthalpies by 0.05 eV per atom and volumes by 1.5% on average. Its competing phases and elements may have used any of our builds. Put on one zero, their energies agreed within 0.13 meV per atom in nine of ten, but about one magnetic run in fifty ended in another state."}, "notes": ["DFT took every step of the relaxation. No distortion of lower symmetry was looked for, except any that an order of spins or orbitals brings, so the crystal may be unstable against one.", "The values with spin–orbit coupling rest on a further run, with no atom moved. All the others leave it out.", "The hull is built from a list of measured and predicted phases of these elements, in the same method. Most of those were relaxed by a learned potential and then loosely by DFT, which in a few left the potential's cell as it was.", "In our tests the cohesive energies of 22 transition metals missed by 0.4 eV per atom on average, and a compound carries its elements' errors in proportion.", "The states at the Fermi level are averaged over about 0.1 eV.", "A label such as Sn1 counts that element's sites, in the structure's order.", "The formation energy is relative to fcc Au and grey Sn.", "Our list of phases has no other structure of this formula, so none was compared.", "r²SCAN puts grey tin, the reference for Sn, about 0.1 eV per atom too far below white tin, the metal (against the real difference in Mehl et al., arXiv:2010.07168). So a metal's formation energy can be about 0.1 eV too high for each Sn atom, as our fit to measured intermetallics also finds, with a wide scatter. That changes its energy above the hull only where elemental Sn is a competing phase."], "caution": "Some of these results are doubtful; see the notes after them.", "values": {"formation_energy_eV_per_atom": 0.181, "energy_above_hull_meV_per_atom": 229, "cohesive_energy_eV_per_atom": 3.11, "band_gap_eV": 0.0, "states_at_fermi_level_per_eV_per_atom": 0.46, "unenhanced_sommerfeld_coefficient_mJ_per_K2_per_mol_of_atoms": 1.09, "density_g_per_cm3": 8.51, "volume_Å3_per_atom": 25.71, "magnetic_order": "none", "formation_energy_with_spin_orbit_eV_per_atom": 0.189, "band_gap_with_spin_orbit_eV": 0.0, "states_at_fermi_level_with_spin_orbit_per_eV_per_atom": 0.47, "dimensions_of_bonding": 3, "is_polar": false, "nearest_neighbours_Å": {"Au–Sn": 2.95, "Sn–Sn": 3.2}, "neighbours": {"Au": "8 Sn (4 at 2.95 and 4 at 3.13 Å) [distorted cube]", "Sn1": "4 Au at 3.13 Å and 8 Sn (4 at 3.25 and 4 at 3.57 Å)", "Sn2": "10 Sn at 3.20 to 3.57 Å", "Sn3": "2 Au at 2.95 Å and 8 Sn (4 at 3.22, 2 at 3.25 and 2 at 3.51 Å)"}, "shortest_distances_of_other_pairs_Å": {"Au–Au": 3.98}, "lowest_mixture_of_other_formulas": [{"formula": "Sn", "share_of_atoms": 0.583}, {"formula": "Au2Sn3", "space_group": "Pnma", "share_of_atoms": 0.417, "formation_energy_eV_per_atom": -0.115, "structure_is_from": "our own calculations"}], "energy_above_that_mixture_meV_per_atom": 229, "lower_form_from_a_second_start": {"space_group": "Cmmm", "cell": {"a": 5.523, "b": 16.054, "c": 3.446}, "sites": [["Au", "2a", 0, 0, 0], ["Sn", "2c", 0.5, 0, 0.5], ["Sn", "4i", 0, 0.3209, 0], ["Sn", "4j", 0, 0.1417, 0.5]]}}, "structure": {"cell": {"a": 4.821, "b": 16.087, "c": 3.979}, "sites": [["Au", "2a", 0, 0, 0], ["Sn", "2c", 0.5, 0, 0.5], ["Sn", "4i", 0, 0.3154, 0], ["Sn", "4j", 0, 0.1353, 0.5]], "relaxed_in": "r²SCAN", "before_relaxation": {"source": "a calculated one from the Alexandria database", "space_group": "Cmmm", "cell": {"a": 5.022, "b": 15.435, "c": 4.018}, "sites": [["Au", "2a", 0, 0, 0], ["Sn", "2c", 0.5, 0, 0.5], ["Sn", "4i", 0, 0.3222, 0], ["Sn", "4j", 0, 0.141, 0.5]]}}, "notes_on_the_results": {"notes": ["Started from a learned potential's guess instead, DFT relaxes the crystal into another form, with space group Cmmm and 25.46 Å³ per atom, which is 7 meV per atom lower, and which the energy above the hull doesn't count.", "Neighbours in that form: Au has 8 Sn (4 at 2.85 and 4 at 3.26 Å). Sn1 has 4 Au at 3.26 Å and 10 Sn (4 at 3.35, 2 at 3.45 and 4 at 3.58 Å). Sn2 has 12 Sn at 3.31 to 3.58 Å. Sn3 has 2 Au at 2.85 Å (74° apart) and 10 Sn at 3.31 to 3.58 Å [distorted anticuboctahedron]. The shortest Au–Au distance is 3.45 Å.", "The other values and the later notes are of the crystal, and not of that form.", "No moments survive from a start with parallel spins."]}, "run_times": {"relaxation_and_ground_state": ["The learned potential PET-MAD, first guess at the structure, which DFT may not use (6 atoms): 13 s on 4 vCPUs (AMD EPYC).", "r²SCAN single point, 4 runs (6 atoms): from 6 s (64 k-points, spin-polarised) to 12 s (60 k-points, spin-polarised) on 4 vCPUs (Intel Xeon 6975P-C), summing to 36 s.", "r²SCAN single point (6 atoms, 240 k-points, spin-polarised, light settings): 3 s on one H100 GPU.", "r²SCAN single point, 2 runs (6 atoms): 6 s (240 k-points, spin-polarised, light settings) and 8 s (576 k-points) on 16 vCPUs (Intel Xeon).", "r²SCAN relaxation, 2 runs (6 atoms): 3 s (96 k-points, 3 steps) and 4 s (280 k-points, 10 steps) on one H100 GPU.", "r²SCAN relaxation, 2 runs (6 atoms): 10 s (96 k-points, 5 steps) and 2.9 min (540 k-points, 10 steps) on 4 vCPUs.", "r²SCAN relaxation, 2 runs (6 atoms): 16 s (576 k-points, 7 steps) and 20 s (280 k-points, 16 steps) on 16 vCPUs (Intel Xeon).", "r²SCAN single point with band energies (6 atoms, 270 k-points, bands at 236 k-points): 12 s on 4 vCPUs (AMD EPYC 9R45).", "r²SCAN single point with density of states (6 atoms, 140 k-points, 1,120-point k-mesh for the density of states): 23 s on 4 vCPUs (Intel Xeon).", "r²SCAN+SOC single point with density of states (6 atoms, 140 k-points, 1,120-point k-mesh for the density of states): 65 s on 16 vCPUs (Intel Xeon).", "Together these used 48 vCPU-minutes and 10 s of an H100."]}}